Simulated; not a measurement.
{"formula": "YTiO3", "space_group": "Pnma", "property": "the electronic and static permittivities, Born charges and optical vibrations at Γ", "method": {"name": "the dielectric response, starting from the crystal as relaxed in r²SCAN+rVV10", "program": "our DFT code", "run_in": "r²SCAN+U+rVV10, with HSE06's ε∞", "as_run": ["In r²SCAN+rVV10 the gap is under 0.3 eV, so the crystal was relaxed again in r²SCAN+U+rVV10, with a U of 1.4 eV on Ti. Its cell is then 1.0% larger, and its gap on the k-mesh is 1.17 eV."], "in_general": "Perturbation theory gives the electronic permittivity and, except in most magnets, the Born charges. Where it can't take the ground state's functional, another stands in. Harmonic vibrations give the ions' part. Against measurements, r²SCAN's electronic permittivity was typically 5% off (HSE06's 2%), at worst 31% high or 66% low, and the top frequency 3%. Across 120 crystals, r²SCAN's static permittivity was typically 4% off below 20, and 21% above. Our DFT code gives the electrons' response and force constants. A repeat uses VASP. Our own scripts take slopes where runs give only forces or Berry phases, impose symmetry and sum rules, find the modes, and apply Gonze and Lee's formulas."}, "caution": "Some of these results are doubtful; see the notes after them.", "values": {"electronic_permittivity": "4.84 (in HSE06, on the structure from r²SCAN+U+rVV10)", "static_permittivity": 18.6, "refractive_index": "2.201 (in HSE06, on the structure from r²SCAN+U+rVV10)", "birefringence": "0.076 (in HSE06, on the structure from r²SCAN+U+rVV10)", "lowest_optical_vibration_at_Γ_in_cm⁻¹": "112 (in r²SCAN+U+rVV10)", "highest_vibration_at_Γ_without_the_longitudinal_shift_in_cm⁻¹": "649 (in r²SCAN+U+rVV10)", "highest_vibration_at_Γ_with_the_longitudinal_shift_in_cm⁻¹": 702}, "structure": {"cell": {"a": 5.701, "b": 7.57, "c": 5.289}, "sites": [["Y", "4c", 0.0755, 0.25, 0.4758], ["Ti", "4a", 0, 0, 0], ["O", "4c", 0.4568, 0.25, 0.6226], ["O", "8d", 0.1927, 0.5571, 0.6897]], "relaxed_in": "r²SCAN+rVV10", "starting_structure": "a measured one from the Crystallography Open Database"}, "notes_on_the_results": {"notes": ["In r²SCAN+rVV10 the gap is under 0.3 eV, so the crystal was relaxed again in r²SCAN+U+rVV10, with a U of 1.4 eV on Ti. Its cell is then 1.0% larger, and its gap on the k-mesh is 1.17 eV.", "Our DFT code calculated the vibrations at Γ and the Born charges in r²SCAN+U+rVV10, from the forces and the Berry phases with atoms moved, for the relaxed crystal, in its magnetic order. Perturbation theory here doesn't take that functional with spin, so the electronic permittivity is HSE06's, on the same structure. In our tests HSE06's electronic permittivity was 5% below the measured one in MnO, and 7 to 25% below PBEsol+U's in four oxides.", "Electronic permittivity ε∞, with the ions held: 4.95 along a, 4.63 along b and 4.96 along c, with a mean of 4.84. Well below the gap and above the vibrations, the mean gives a refractive index of 2.201, and the birefringence is 0.076.", "Born charges in e, as means over directions: Y +3.93, Ti +3.66 (principal values +3.04, +3.92 and +4.03), O1 −2.64 (principal values −3.40, −2.85 and −1.68), O2 −2.48 (principal values −3.27, −2.23 and −1.94).", "Static permittivity, with the ions free and the cell held: 16.1 along a, 21.7 along b and 18.0 along c, with a mean of 18.6. Of the 13.8 that the ions add to the mean, 2.73 comes from the vibration at 169 cm⁻¹ (kinetic energy 53% O, 30% Y and 17% Ti), 1.73 from that at 208 cm⁻¹ (43% Y, 33% O and 23% Ti) and 1.37 from that at 380 cm⁻¹ (53% Ti and 40% O). The lowest vibration that adds 0.1 or more is at 136 cm⁻¹ (73% Y and 20% Ti), and adds 0.15. The polar vibrations' mean frequency, weighted by what each adds and taken over inverse squares, is 248 cm⁻¹.", "Optical vibrations at Γ, without the longitudinal shift, run from 112 to 649 cm⁻¹, and number 57. The lowest one's kinetic energy is 76% Y and 17% O, and the highest one's 100% O. With the field that a long polar wave brings, the highest frequency in any direction is 702 cm⁻¹, and that vibration's kinetic energy is 74% O and 21% Ti.", "For comparison, the crystal was relaxed again and calculated wholly in PBEsol, with a U of 4 eV on Ti, without dispersion forces. Its volume there is 0.3% larger. That gives a mean electronic permittivity of 5.11 and a static one of 19.7, with the lowest vibration at 107 cm⁻¹."], "on_the_method": {"caveats": ["Our DFT code calculated the vibrations at Γ and the Born charges in r²SCAN+U+rVV10, from the forces and the Berry phases with atoms moved, for the relaxed crystal, in its magnetic order. Perturbation theory here doesn't take that functional with spin, so the electronic permittivity is HSE06's, on the same structure. In our tests HSE06's electronic permittivity was 5% below the measured one in MnO, and 7 to 25% below PBEsol+U's in four oxides."]}}, "run_times": {"this_calculation": ["Our DFT code, r²SCAN+U+rVV10 single point, 4 runs (20 atoms, spin-polarised): from 7 s (24 k-points, light settings) to 26 s (54 k-points) on 4 vCPUs (AMD EPYC), summing to 52 s.", "Our DFT code, r²SCAN+U+rVV10 single point (20 atoms, 180 k-points, spin-polarised): 30 s on 16 vCPUs (AMD EPYC).", "Our DFT code, r²SCAN+U+rVV10 search for the lowest filling of the orbitals, 2 runs (20 atoms, 18 k-points, spin-polarised, light settings): 11 to 43 s each on 4 vCPUs (AMD EPYC).", "Our DFT code, r²SCAN+U+rVV10 relaxation (20 atoms, 54 k-points, spin-polarised, 7 steps): 17 s on 16 vCPUs (AMD EPYC).", "Our DFT code, r²SCAN+U+rVV10 single point with band energies, 3 runs (20 atoms, 180 k-points, spin-polarised): from 14 s (bands at 10 k-points) to 32 s (bands at 15 k-points) on 16 vCPUs, summing to 65 s.", "Our DFT code, r²SCAN+U+rVV10 finite-difference Γ-point phonons with their ground state (20 atoms, 96 k-points, spin-polarised): 31 min on 16 vCPUs (Intel Xeon).", "Our DFT code, r²SCAN+U+rVV10 single point with Berry-phase polarisation, 18 runs (20 atoms, 245 k-points, spin-polarised): 1.7 to 7.0 min each on 16 vCPUs, summing to 62 min.", "Our DFT code, HSE06 single point (20 atoms, 36 k-points, spin-polarised): 2.7 min on 16 vCPUs (AMD EPYC).", "Our DFT code, HSE06 DFPT permittivity and Born charges with their ground state (20 atoms, 36 k-points, 144-point k-mesh for the field's response in a reduced basis, 18-point k-mesh for the exact exchange in that response, spin-polarised): 91 min on 32 vCPUs (Intel Xeon).", "Our DFT code, PBEsol+U single point, 5 runs (20 atoms, spin-polarised): from 6 s (24 k-points, light settings) to 23 s (180 k-points) on 4 vCPUs (AMD EPYC), summing to 53 s.", "Our DFT code, PBEsol+U search for the lowest filling of the orbitals, 2 runs (20 atoms, 18 k-points, spin-polarised, light settings): 7 to 83 s each on 4 vCPUs (AMD EPYC).", "Our DFT code, PBEsol+U relaxation (20 atoms, 36 k-points, spin-polarised, 7 steps): 19 s on 4 vCPUs (AMD EPYC).", "Our DFT code, PBEsol+U single point with band energies, 3 runs (20 atoms, 180 k-points, spin-polarised): from 8 s (bands at 10 k-points) to 20 s (bands at 73 k-points) on 16 vCPUs (AMD EPYC), summing to 37 s.", "Our DFT code, PBEsol+U DFPT Γ-point phonons, permittivity and Born charges with their ground state (20 atoms, 72 k-points, 288-point k-mesh for the field's response in a reduced basis, spin-polarised): 8.2 min on 16 vCPUs (AMD EPYC).", "Together these used 77 vCPU-hours."]}}